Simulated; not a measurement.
{"formula": "Co2AlGe", "space_group": "P4/mmm", "property": "plasma frequency and Fermi velocity", "method": {"name": "r²SCAN", "program": "The DFT code and BoltzTraP2 26.3.1", "known_error": "In our tests on 28 metals, its plasma frequencies missed the measured ones by 13% in the median and were mostly too high, most of all in the magnets Fe and FeSn, at 1.7 and 2.6 times the measured."}, "notes": ["BoltzTraP2 interpolated the bands from 369 irreducible k-points. The sums over the Fermi surface are at 300 K, without spin–orbit coupling. The plasma frequency is Drude's, unscreened. All electrons are taken to have one mean free path λ, which isn't calculated. Correlations that make electrons heavier are left out.", "These are the figures of the magnetic order that is given, and can change much with that order.", "The remaining notes are on the crystal's structure and ground state.", "r²SCAN puts the magnetic metals Cr, Fe and Co too low in energy beside many of their compounds, so one that has been made can seem unstable, most of all where that element is among its competing phases.", "r²SCAN can give a metal moments that are too large, or that the real one lacks, and can choose the wrong order."], "values": {"plasma_frequency_eV": 5.67, "rms_fermi_velocity_1e5_m_per_s": 7.14, "resistivity_times_mean_free_path_1e-16_ohm_m2": 11.2, "lowest_plasma_frequency_eV": 5.2, "highest_plasma_frequency_eV": 5.9, "resistivity_times_mean_free_path_along_best_axis_1e-16_ohm_m2": 10.4, "resistivity_times_mean_free_path_along_worst_axis_1e-16_ohm_m2": 13.1, "spin_polarisation_of_current_percent": 54}, "structure": {"cell": {"a": 2.869, "c": 5.647}, "sites": [["Co", "2g", 0, 0, 0.2586], ["Al", "1c", 0.5, 0.5, 0], ["Ge", "1d", 0.5, 0.5, 0.5]], "relaxed_in": "r²SCAN", "starting_structure": "a calculated one from the Alexandria database"}, "ground_state": {"method": "r²SCAN", "program": "dft", "energy_above_hull_meV_per_atom": 77, "magnetic_order": "ferromagnetic"}, "notes_on_the_results": {"notes": ["The plasma frequency is 5.90 eV in the ab plane and 5.20 along c, with a root mean square of 5.67.", "The resistivity times λ is 10.4 × 10⁻¹⁶ Ω m² in the ab plane and 13.1 along c, with a harmonic mean of 11.2.", "The mean plasma frequency is 4.98 eV for the majority spin and 2.71 eV for the minority spin, which add in squares. In these sums the two spins have 0.20 and 0.08 states per eV and atom, with root-mean-square velocities of 7.42 and 6.37 × 10⁵ m/s. With one relaxation time, the current's spin polarisation is 54%, in favour of the majority spin."]}, "run_times": {"this_property": ["r²SCAN single point with band energies, 3 runs (4 atoms, 4,536 k-points, spin-polarised): from 10 s (bands at 160 k-points) to 15 s (bands at 320 k-points) on 16 vCPUs (AMD EPYC), summing to 37 s.", "BoltzTraP2, band interpolation and Boltzmann transport, 2 runs (4 atoms, 7 bands): 9 s (160 irreducible k-points) and 12 s (369 irreducible k-points) on 4 vCPUs (AMD EPYC).", "Together these used 11 vCPU-minutes."]}}